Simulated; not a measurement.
{"formula": "Y3TaO7", "space_group": "Cmcm", "property": "electronic permittivity and Born charges", "method": {"name": "HSE06 perturbation theory, with the ions held, on the structure from r²SCAN", "program": "dft", "known_error": "In our tests of HSE06 on 19 crystals without moments, the electronic permittivity was typically 2% from the measured one, and at worst 35% too low."}, "notes": ["The indices and the reflectance, at normal incidence, hold well below the gap and above the vibrations, and the polarisability is by Clausius and Mossotti's relation. A single permittivity is a mean over directions, and the single index and the reflectance follow from the mean electronic permittivity. The principal indices are listed lowest first, and the birefringence is their spread.", "Tensors have x along a and y in the plane of a and b, and a Born tensor is that of the atom at its site's listed position, with a row for each direction of the field. An element's sites are numbered in the structure's order.", "The values leave out spin–orbit coupling.", "The remaining notes are on the crystal's structure and ground state.", "In a wide-gap oxide of Ti, V, Nb, Ta, Mo or W, the gap in r²SCAN is typically 0 to 15% below the measured edge of absorption, by our tests.", "With spin–orbit coupling a gap in r²SCAN is usually too narrow, so it needn't be nearer the real one than the gap without."], "caution": "Some of these results are doubtful; see the notes after them.", "structure": {"cell": {"a": 7.405, "b": 10.488, "c": 7.466}, "sites": [["Y", "4a", 0, 0, 0], ["Y", "8g", 0.2329, 0.267, 0.25], ["Ta", "4b", 0, 0.5, 0], ["O", "4c", 0, 0.1379, 0.25], ["O", "4c", 0, 0.4342, 0.25], ["O", "4c", 0, 0.8709, 0.25], ["O", "16h", 0.1968, 0.3754, 0.532]], "relaxed_in": "r²SCAN", "starting_structure": "a calculated one from the Materials Project"}, "values": {"electronic_permittivity": 4.0, "refractive_index": 2.0, "principal_refractive_indices": [1.977, 2.005, 2.018], "birefringence": 0.041, "reflectance_below_the_gap": 0.111, "electronic_polarisability_Å3_per_formula_unit": 17.3, "electronic_permittivity_tensor": [[4.07, 0, 0], [0, 4.02, 0], [0, 0, 3.91]], "born_charges_e": [{"site": "Y1", "mean": 3.87, "tensor": [[3.95, 0, 0], [0, 3.45, 0.06], [0, 0.03, 4.21]]}, {"site": "Y2", "mean": 3.9, "tensor": [[3.73, -0.07, 0], [0.21, 4.25, 0], [0, 0, 3.73]]}, {"site": "Ta", "mean": 6.7, "tensor": [[7.18, 0, 0], [0, 6.5, -0.46], [0, -1.07, 6.4]]}, {"site": "O1", "mean": -2.61, "tensor": [[-2.79, 0, 0], [0, -2.72, 0], [0, 0, -2.32]]}, {"site": "O2", "mean": -2.73, "tensor": [[-1.59, 0, 0], [0, -2.05, 0], [0, 0, -4.55]]}, {"site": "O3", "mean": -2.57, "tensor": [[-2.81, 0, 0], [0, -2.42, 0], [0, 0, -2.48]]}, {"site": "O4", "mean": -2.62, "tensor": [[-2.85, 1.07, -0.15], [1.04, -2.81, 0.19], [-0.28, 0.31, -2.18]]}]}, "ground_state": {"method": "r²SCAN", "program": "dft", "energy_above_hull_meV_per_atom": 0, "magnetic_order": "none"}, "notes_on_the_results": {"notes": ["The structure's stability wasn't tested in HSE06. In r²SCAN a vibration at Γ is imaginary, at 69i cm⁻¹."]}, "run_times": {"this_property": ["HSE06 single point (22 atoms, 8 k-points): 22 s on 16 vCPUs (AMD EPYC).", "HSE06 DFPT permittivity and Born charges with their ground state, 2 runs (22 atoms): 3.6 min (8 k-points) and 26 min (48 k-points) on 16 vCPUs (AMD EPYC).", "r²SCAN DFPT permittivity and Born charges with their ground state (22 atoms, 8 k-points): 74 s on 4 vCPUs (AMD EPYC).", "r²SCAN DFPT permittivity and Born charges with their ground state (22 atoms, 36 k-points, 144-point k-mesh for the field's response in a reduced basis): 2.4 min on 16 vCPUs (Intel Xeon).", "Together these used 8.6 vCPU-hours."]}}